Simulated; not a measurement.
{"material": "A stack of MoS₂, MoS₂ and WS₂, from the bottom, stacked as AbA CaC AcA", "series": ["A stack of MoS₂, MoS₂ and WS₂, from the bottom: the stacking changes"], "method": "Plane-wave PAW DFT in VASP, with static nuclei and a dipole correction, for a free-standing stack. It's relaxed in r²SCAN+rVV10 at 380 eV and 12×12 k-points, and again in each of rev-vdW-DF2, optB86b-vdW and LDA, on that method's own lattice. The layers are strained to one lattice, at which their tensions cancel, so there is no moiré. HSE06-D3(BJ) gives single points on the r²SCAN+rVV10 structures, at 350 eV and 9×9 k-points. Levels are generalised Kohn–Sham ones, on the mesh and the lines of symmetry, or for HSE06 on its mesh and at the main method's edges and valleys. Spin–orbit coupling is left out unless it's named, and starts with spin were tried in r²SCAN+rVV10. Each layer's type of structure is assumed, and it may never have been made in that form. The stacking is chosen, and keeps its threefold symmetry. It needn't be the lowest. The FFT grids are set by hand, so that compared runs share them, and VASP warns wherever one is under its accurate size.", "definitions": "A stacking's letters are its planes' sites from the bottom, with capitals for the anions and a space between layers. Two layers are parallel if the sites run the same way from the first plane of each to its second. The binding energy is against the layers alone on the same lattice, per area of one interface, and a spacing is between the facing planes of atoms. The potential's step is the electrostatic potential in the vacuum above less that below, and so is positive where the dipole points up. An electron's vacuum level is that much higher below than above. The polarisation is the dipole per area, which is ε₀ times the step. The moved electrons are those that cross the middle of a gap as the layers are put together.", "known_errors": ["Against measurements, r²SCAN+rVV10's mean absolute error, as a share of their mean, is 16% for the steps of BN's and four dichalcogenides' parallel stacks of 2 to 6 layers (chiefly Wang et al., arXiv:2108.07659, and Cao et al., arXiv:2407.20303; 14 values, mostly too low; 18% in changes between like cases, with 13 of 16 the right way; mark met); 0.3% for hexagonal layers' lattice constants, against their bulk crystals' (11 values, mostly too high; 2.2% in changes between like cases, with 53 of 53 the right way; mark met); 1.6% for the distances between layers' middles, against their bulk crystals' (13 values, mostly too high; 3.4% in changes between like cases, with 67 of 67 the right way; mark met). The marks are our own, and were set beforehand.", "r²SCAN+rVV10's steps are 10% off measured ones in bilayers and 20% in thicker stacks, for BN and dichalcogenides. It puts MoS₂'s above those of WS₂, MoSe₂ and WSe₂, where the one study of all four puts it lowest.", "The LDA has no long-range dispersion. Its binding energies in an early sample of bilayers differ from r²SCAN+rVV10's by 34% (144 cases, mostly below, and 50% at worst).", "Band edges and gaps weren't checked against measurements. These methods' gaps, HSE06's included, are usually under a free layer's quasiparticle gap."], "layers": [{"layer": "MoS₂", "structure": "trigonal prismatic (H)", "r²SCAN+rVV10": {"own_lattice_constant_A": 3.171, "strain_percent": 0.02, "size_of_its_own_step_V": 0.0}}, {"layer": "WS₂", "structure": "trigonal prismatic (H)", "r²SCAN+rVV10": {"own_lattice_constant_A": 3.173, "strain_percent": -0.04, "size_of_its_own_step_V": 0.0}}], "each_layer_against_the_one_below": ["parallel", "antiparallel"], "lattice_constant_A": {"r²SCAN+rVV10": 3.172, "rev-vdW-DF2": 3.166, "optB86b-vdW": 3.164, "LDA": 3.124}, "binding_energy_meV_per_A2": {"r²SCAN+rVV10": 22.12, "LDA": 12.8}, "spacings_from_the_bottom_A": {"r²SCAN+rVV10": [3.1, 3.13], "rev-vdW-DF2": [3.018, 3.051], "optB86b-vdW": [3.037, 3.068], "LDA": [2.894, 2.936]}, "potential's_step_mV": {"r²SCAN+rVV10": 86.9, "rev-vdW-DF2": 98.5, "optB86b-vdW": 93.8, "LDA": 124.6, "HSE06-D3(BJ)": 74.6}, "methods_agree_on_its_sign": "yes", "polarisation_pC_per_m": {"r²SCAN+rVV10": 0.769, "rev-vdW-DF2": 0.872, "optB86b-vdW": 0.831, "LDA": 1.103, "HSE06-D3(BJ)": 0.661}, "electrons_moved_up_across_each_gap_1e12_per_cm2": {"r²SCAN+rVV10": [-1.79, -0.84]}, "gap_eV": {"r²SCAN+rVV10": 1.158, "rev-vdW-DF2": 1.095, "rev-vdW-DF2 with spin–orbit coupling": 1.07, "optB86b-vdW": 1.124, "LDA": 0.982, "HSE06": 1.553}, "valence_and_conduction_edges_against_the_vacuum_above_eV": {"r²SCAN+rVV10": [-5.517, -4.359], "rev-vdW-DF2": [-5.526, -4.432], "rev-vdW-DF2 with spin–orbit coupling": [-5.522, -4.452], "optB86b-vdW": [-5.499, -4.375], "LDA": [-5.42, -4.438], "HSE06": [-5.752, -4.199]}, "their_places": {"r²SCAN+rVV10": ["Γ, with 19%, 52% and 29% on the layers from the bottom", "K, with 0%, 100% and 0% on the layers from the bottom"], "rev-vdW-DF2 with spin–orbit coupling": ["Γ, with 22%, 54% and 25% on the layers from the bottom", "0.53 of the way from Γ to K, with 27%, 63% and 11% on the layers from the bottom"], "HSE06": ["Γ, with 16%, 50% and 33% on the layers from the bottom", "K, with 0%, 100% and 0% on the layers from the bottom"]}, "r²SCAN+rVV10_structure": {"cell_A": [[2.747, -1.586, 0.0], [2.747, 1.586, 0.0], [0.0, 0.0, 30.0]], "fractional_positions": {"S": "0.0000 0.0000 0.2403; 0.0000 0.0000 0.3441; 0.6667 0.6667 0.4475; 0.6667 0.6667 0.5514; 0.0000 0.0000 0.6557; 0.0000 0.0000 0.7601", "Mo": "0.3333 0.3333 0.2922; 0.0000 0.0000 0.4994", "W": "0.6667 0.6667 0.7079"}}, "run_times": ["r²SCAN+rVV10 relaxation in VASP, 8 runs (3 atoms): 49 to 117 s each on 8 vCPUs (AMD EPYC, Intel Xeon).", "r²SCAN+rVV10 relaxation in VASP, 5 runs (3 to 9 atoms): 91 to 488 s each on 16 vCPUs (AMD EPYC).", "r²SCAN+rVV10 single point and bands in VASP (9 atoms): 273 s on 16 vCPUs (Intel Xeon).", "rev-vdW-DF2 relaxation in VASP, 11 runs (3 to 9 atoms): 27 to 239 s each on 8 vCPUs (AMD EPYC, Intel Xeon).", "rev-vdW-DF2 single point and bands in VASP (9 atoms): 81 s on 16 vCPUs (Intel Xeon).", "rev-vdW-DF2 single point and bands with spin–orbit coupling in VASP (9 atoms): 412 s on 32 vCPUs (AMD EPYC).", "optB86b-vdW relaxation in VASP, 11 runs (3 to 9 atoms): 33 to 223 s each on 8 vCPUs (AMD EPYC, Intel Xeon).", "optB86b-vdW single point and bands in VASP (9 atoms): 204 s on 16 vCPUs (AMD EPYC).", "LDA relaxation in VASP, 11 runs (3 to 9 atoms): 14 to 417 s each on 8 vCPUs (AMD EPYC, Intel Xeon).", "LDA single point and bands in VASP (9 atoms): 150 s on 16 vCPUs (Intel Xeon).", "r²SCAN+rVV10 single points with spin in VASP (9 atoms): 741 s on 16 vCPUs (AMD EPYC).", "r²SCAN+rVV10 single points of the layers, together and alone, in VASP (9 atoms): 232 s on 16 vCPUs (Intel Xeon).", "HSE06-D3(BJ) single point in VASP (9 atoms): 4,417 s on 32 vCPUs (AMD EPYC)."]}